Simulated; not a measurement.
{"formula": "Sc2SiO5", "space_group": "C2/c", "property": "effective masses", "method": {"name": "r²SCAN without spin–orbit coupling or phonons, as the bare bands' conductivity masses, averaged over each edge's carriers at 300 K", "program": "The DFT code and BoltzTraP2 26.3.1"}, "notes": ["A carrier's mass is the harmonic mean over directions.", "The distance to the next band is the least at one k-point, among the states within 0.1 eV of the edge.", "Values are capped at 50 mₑ. A heavier mass is only rough, and the interpolation's noise can make it far too light.", "Coordinates of k are in the reciprocal axes of the conventional cell.", "The remaining notes are on the crystal's structure and ground state.", "The gap in r²SCAN is typically 20 to 30% too narrow, by our tests."], "caution": "Some of these results are doubtful; see the notes after them.", "values": {"electron_mass_mₑ": 3.9, "electron_masses_by_direction_mₑ": {"along b": 2.5, "along c": 2.7, "normal to the bc plane": "over 50"}, "electron_density_of_states_mass_mₑ": 6.4, "effective_density_of_conduction_states_at_300_K_per_cm3": 4e+20, "conduction_bottom_at": "near k = (0, 0.47, 0)", "distance_to_the_next_conduction_band_eV": 0.1, "hole_mass_mₑ": 4.9, "hole_masses_by_direction_mₑ": {"at 2° from c": 1.9, "along b": 18, "at 2° from the normal to the bc plane": 32}, "hole_density_of_states_mass_mₑ": 10, "effective_density_of_valence_states_at_300_K_per_cm3": 8.1e+20, "valence_top_at": "zone-boundary point k = (0.5, 0.5, 0)", "distance_to_the_next_valence_band_eV": 0.06}, "structure": {"cell": {"a": 13.664, "b": 6.426, "c": 9.966, "beta": 121.01}, "sites": [["Sc", "8f", 0.0452, 0.2455, 0.4872], ["Sc", "8f", 0.1409, 0.1172, 0.8445], ["Si", "8f", 0.1812, 0.4024, 0.309], ["O", "8f", 0.0137, 0.0956, 0.8927], ["O", "8f", 0.0814, 0.4718, 0.1346], ["O", "8f", 0.1294, 0.2046, 0.3549], ["O", "8f", 0.2021, 0.156, 0.6878], ["O", "8f", 0.2025, 0.4164, 0.934]], "relaxed_in": "r²SCAN", "starting_structure": "a calculated one from the Materials Project"}, "ground_state": {"method": "r²SCAN", "program": "dft", "energy_above_hull_meV_per_atom": 15, "magnetic_order": "none"}, "notes_on_the_results": {"notes": ["The conduction band comes within 0.02 eV of its bottom at the zone-boundary point k = (0.5, 0.5, 0) too.", "Electrons, whose edge lies at a point near k = (0, 0.47, 0): 2.54 mₑ along b, 2.72 along c and 86 normal to the bc plane, with a harmonic mean of 3.88. Their band comes within 0.02 eV of that edge at the zone-boundary point k = (0.5, 0.5, 0), where the gap counts as direct. Their density-of-states mass, with all bands and valleys, is 6.37 mₑ. At the edge's own wavevector, the next band lies 0.37 eV higher. Among the states within 0.1 eV of the edge, that vertical distance falls to about 0.10 eV.", "HSE06 puts the valence top near k = (0, 0.44, 0), so the holes' masses may differ from these."], "on_the_method": {"known_error": "We have no test on bands as narrow as its electrons' and holes', whose masses depend strongly on the functional, and whose real carriers often hop as small polarons."}}, "run_times": {"this_property": ["r²SCAN single point with band energies, 6 runs (32 atoms, 30 k-points): from 8 s (bands at 23 k-points) to 60 s (bands at 320 k-points) on 16 vCPUs, summing to 3.3 min.", "r²SCAN single point with band energies (32 atoms, 30 k-points, bands at 1 k-point): 11 s on 4 vCPUs (AMD EPYC).", "BoltzTraP2, band interpolation and Boltzmann transport (32 atoms, 13 bands, 582 irreducible k-points): 26 s on 4 vCPUs (Intel Xeon).", "Together these used 56 vCPU-minutes."]}}